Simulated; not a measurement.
{"formula": "C6H12O14P2Zn", "space_group": "P-1", "property": "Seebeck coefficient against doping and temperature", "of": {"carriers": "electrons"}, "method": {"name": "Boltzmann equation at a constant relaxation time, on HSE06's bands with spin–orbit coupling, as our own script fitted them to its levels and r²SCAN's", "program": "The DFT code and BoltzTraP2 26.3.1", "known_error": "In our only tests with gaps over 1 eV in r²SCAN, on three oxides and TiCoSb, whose gaps reach 2.2 eV, it fell short of all 14 measured coefficients, typically by a third. Our checks add no k-points between the lines that a note describes, so a value can occasionally be off by several times what they show, above all where many bands cross near an edge, as in a supercell."}, "notes": ["Each mass is that of one parabolic band with as many electrons and the same conductivity or Seebeck coefficient.", "While one sign of carrier conducts, the coefficient depends on how the relaxation time changes with energy, and not on its length. The second set of values has scattering in proportion to the density of states, which in doped crystals missed measurements by more, nearly always falling short, and sometimes had the wrong sign.", "The highest power factor is sought among the dopings of 10¹⁷ to 10²¹ per cm³ that give the coefficient the carriers' own sign, and leave the Fermi level within 0.5 eV of the gap.", "Doping only moves the Fermi level in the static crystal's bands, which is crude at 10²¹ per cm³. Phonon drag and polarons are left out, and whether the crystal can be so doped or so heated isn't calculated.", "The remaining notes are on the crystal's structure and ground state.", "The gap in r²SCAN+rVV10 is typically 20 to 30% too narrow, by our tests."], "caution": "Some of these results are doubtful; see the notes after them.", "structure": {"cell": {"a": 5.066, "b": 5.31, "c": 11.747, "alpha": 86.73, "beta": 88.59, "gamma": 86.29}, "sites": [["Zn", "1a", 0, 0, 0], ["H", "2i", 0.0571, 0.9942, 0.3998], ["H", "2i", 0.2112, 0.1564, 0.7982], ["H", "2i", 0.2983, 0.0616, 0.2826], ["H", "2i", 0.3796, 0.7568, 0.8346], ["H", "2i", 0.4385, 0.1254, 0.8879], ["H", "2i", 0.4499, 0.3049, 0.5545], ["C", "2i", -0.0174, 0.6423, 0.6751], ["C", "2i", 0.1328, 0.1252, 0.3355], ["C", "2i", 0.2102, 0.5696, 0.5992], ["P", "2i", 0.2674, 0.4942, 0.1348], ["O", "2i", 0.0861, 0.5485, 0.2485], ["O", "2i", 0.1603, 0.2888, 0.0732], ["O", "2i", 0.2801, 0.7552, 0.078], ["O", "2i", 0.281, 0.045, 0.8605], ["O", "2i", 0.2964, 0.3313, 0.6101], ["O", "2i", 0.3036, 0.7259, 0.5309], ["O", "2i", 0.4504, 0.5826, 0.8177]], "relaxed_in": "r²SCAN+rVV10", "starting_structure": "a measured one from the Crystallography Open Database"}, "values": {"net_doping_per_cm3": [1e+18, 1e+19, 1e+20, 1e+21], "seebeck_coefficient_microvolt_per_K": {"300 K": [-688, -489, -290, -88], "600 K": [-727, -528, -329, -122], "900 K": [-745, -546, -347, -140]}, "seebeck_coefficient_with_scattering_by_density_of_states_microvolt_per_K": {"300 K": [-704, -505, -306, -112], "600 K": [-749, -551, -352, -145], "900 K": [-762, -563, -364, -154]}, "seebeck_coefficient_by_axis_microvolt_per_K": {"best conducting": {"300 K": [-691, -492, -293, -91], "600 K": [-730, -531, -332, -125], "900 K": [-746, -547, -348, -140]}, "second": {"300 K": [-661, -462, -262, -41], "600 K": [-692, -494, -294, -88], "900 K": [-727, -529, -330, -138]}, "third": {"300 K": [null, null, null, null], "600 K": [null, null, null, null], "900 K": [null, null, null, null]}}, "conductivity_over_relaxation_time_1e18_per_ohm_m_s": {"300 K": [0.0072, 0.072, 0.71, 6.6], "600 K": [0.0065, 0.065, 0.65, 6.0], "900 K": [0.0059, 0.059, 0.59, 5.4]}, "conductivity_over_relaxation_time_by_axis_1e18_per_ohm_m_s": {"best conducting": {"300 K": [0.019, 0.19, 1.9, 18], "600 K": [0.018, 0.18, 1.8, 17], "900 K": [0.017, 0.17, 1.6, 15]}, "second": {"300 K": [0.0021, 0.021, 0.2, 1.4], "600 K": [0.0014, 0.014, 0.14, 1.0], "900 K": [0.0011, 0.011, 0.11, 0.91]}, "third": {"300 K": [null, null, null, null], "600 K": [null, null, null, null], "900 K": [null, null, null, null]}}, "fermi_level_above_the_conduction_band_bottom_eV": {"300 K": [-0.16, -0.1, -0.04, 0.05], "600 K": [-0.35, -0.23, -0.11, 0.04], "900 K": [-0.55, -0.37, -0.19, 0.02]}, "conductivity_mass_in_electron_masses": {"300 K": [3.9, 3.9, 3.9, 4.2], "600 K": [4.3, 4.3, 4.3, 4.7], "900 K": [4.8, 4.8, 4.8, 5.2]}, "seebeck_mass_in_electron_masses": {"300 K": [4.5, 4.5, 4.4, 3.1], "600 K": [3.0, 3.0, 3.0, 2.3], "900 K": [2.3, 2.3, 2.3, 1.8]}, "highest_power_factor_over_relaxation_time_1e10_W_per_m_K2_s": {"300 K": 8.0, "600 K": 11, "900 K": 12}, "doping_at_that_power_factor_per_cm3": {"300 K": 3e+20, "600 K": 5e+20, "900 K": 6e+20}, "seebeck_coefficient_at_that_power_factor_microvolt_per_K": {"300 K": -182, "600 K": -186, "900 K": -194}, "gap_of_these_bands_eV": 4.74}, "ground_state": {"method": "r²SCAN+rVV10", "program": "dft", "energy_above_hull_meV_per_atom": 133, "magnetic_order": "none"}, "notes_on_the_results": {"notes": ["The bands are r²SCAN's, corrected by a fit to HSE06's own levels at 37 k-points. Near the edges the fit misses a point that is left out of it by about 1 meV, on average.", "The bands have a gap of 4.74 eV, against a gap of 3.74 eV in r²SCAN with spin–orbit coupling.", "Within 0.3 eV of their bottom, the conduction bands have minima at the zone-boundary point k = (0.5, 0.5, 0) (one valley). Here k is in the reciprocal axes of the conventional cell. Valleys with a barrier of under 15 meV between them count as one. Where two bands cross, the interpolation can make the crossing look like a valley.", "The sums count the calculated bands' states within 1.2 eV of the band edges, with BoltzTraP2's limit on the Fermi function's argument (fd._FD_XMAX) set to 60. For the second set, our script finds the mean squared velocity at each energy in bins of 0.005 meV, on up to eight randomly shifted k-meshes.", "BoltzTraP2 interpolated the bands from 916 k-points that symmetry leaves distinct, and misses further points near the edges by about 1 meV. The crystal's lattice planes lie up to 11.7 Å apart, so each k-point near a band edge was put on a line of 16 across the zone, at right angles to those planes. As a check, the sums were repeated with lines of half as many, and with a Fourier series that is smoother from one line to the next, each time with other random shifts. That changes the given tables of Seebeck coefficients and conductivities by 1% or less, with a coefficient's size taken as at least 86 μV/K and at most 500. The values along an axis are null wherever it conducts under 2% as well as the best, since the fit's errors of a few meV can exceed the bands' own dispersion along it.", "The values without an axis are for grains of all orientations side by side. In so low a symmetry the axes are the conductivity's principal ones, which are found anew at each doping and temperature. It can conduct under 5% as well along the third as it does at best, so the coefficient there is of little use.", "The remaining notes are on the crystal's structure and ground state.", "Its volume ends 6% smaller than in the measured structure from which it began. The calculation leaves out thermal and zero-point expansion."]}, "run_times": {"this_property": ["r²SCAN single point, 2 runs (35 atoms): 8 s (32 k-points) and 17 s (128 k-points) on 16 vCPUs (AMD EPYC).", "r²SCAN single point with band energies, 3 runs (35 atoms, 32 k-points): from 11 s (bands at 38 k-points) to 27 s (bands at 134 k-points) on 16 vCPUs (AMD EPYC), summing to 50 s.", "r²SCAN+SOC single point with band energies, 5 runs (35 atoms, 32 k-points): from 30 s (bands at 7 k-points) to 83 s (bands at 68 k-points) on 16 vCPUs (Intel Xeon), summing to 4.5 min.", "Gaussian-process model of a hybrid's correction to the bands, 3 runs: 1 to 2 s each on 4 vCPUs (Intel Xeon), summing to 4 s.", "HSE06+SOC single point with band energies, 2 runs (35 atoms, 12 k-points, light settings): 3.7 min (bands at 12 k-points) and 3.8 min (bands at 18 k-points) on 16 vCPUs (Intel Xeon).", "r²SCAN+SOC single point with band energies, 7 runs (35 atoms, 32 k-points): from 66 s (bands at 108 k-points) to 6.8 min (bands at 107 k-points) on 16 vCPUs (Intel Xeon), summing to 20 min.", "BoltzTraP2, band interpolation and Boltzmann transport, 3 runs (35 atoms, 7 bands): from 14 s (460 irreducible k-points) to 33 s (916 irreducible k-points) on 4 vCPUs (Intel Xeon), summing to 79 s.", "BoltzTraP2, band interpolation and search for valleys (35 atoms, 7 bands, 170 irreducible k-points): 2 s on 4 vCPUs (Intel Xeon).", "Together these used 9.0 vCPU-hours."]}}